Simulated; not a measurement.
{"material": "amorphous Sn₅₃Si₂₇Ga₂₀ oxide", "family": "amorphous oxide semiconductors", "design": {"base": "Sn", "second": "Si", "second_percent": 27, "third": "Ga", "third_percent": 20, "fourth": null, "fourth_percent": 0}, "nominal_atomic_percent": {"Ga": 6.9, "O": 65.52, "Si": 9.31, "Sn": 18.28}, "method": "The learned potential PET-MAD-S 1.6 cooled 6 melts of about 100 atoms (starting temperature 3600 to 4100 K) at 79 to 90 K/ps, with its pressure corrected to DFT's, to 45% of their starting temperature, and then to 300 K in a few ps. r²SCAN+rVV10 then relaxed each glass's atoms and volume at 0 K. Springs kept the hot anions from pairing. So fast a quench leaves more disorder than a real glass has, and the composition may really crystallise or unmix. VASP then calculated the cells in r²SCAN+rVV10 at one k-point, without spin. A cell counts as relaxed if no force is over 0.15 eV/Å. A learned potential proposes how the ions follow a strain or a field, and directions in which it slides are pinned. That can leave one cell's modulus a fifth too high. The moduli are Voigt's averages, an upper bound. Neighbours are counted within 1.32 times the cation's usual distance to its three nearest anions, and their means are over the cations. The mean bond length averages each kind of bond's median. The formation energy is from the elements' crystals and molecules, whose runs had their own cutoff and k-meshes, with no correction. The electrons' responses are plain r²SCAN's. The spectrum is of independent electrons on a finer mesh, with the empty bands raised by HSE06's shift. Tauc's line is fitted where α is 30,000 to 200,000 per cm, and no gap is given where it ends well below the cells' lowest transitions. The index is at 633 nm, from ε∞ in a finite field, with that spectrum's dispersion.", "check_against_measurements": {"summary": "Against measurements on dense films and bulk glasses of oxides and oxynitrides, this method's mean error, and its root-mean-square error in a change, were: density 1% low and 5% (45 cases); Young's modulus 18% low and 21% (29 cases); index 1% high and 3% (34 cases); dielectric constant κ 3% low and 37% (76 cases); Tauc gap 13% low and 23% (31 cases, and 1 with no value). Over amorphous materials of all sorts, they were 1% high and 2% for 50 bond lengths, and 1% high and 13% for 53 coordination numbers. No formation energy or thermal conductivity was compared.", "properties": {"density": {"bar": "met", "least_change_taken_as_resolved": "12%"}, "Young's modulus": {"bar": "missed, with an error in a change of 21% (23% among films), against a bar of 11% and 64% for predicting no change", "least_change_taken_as_resolved": "26%"}, "refractive index": {"bar": "missed, with an error in a change of 4.1% among films, against a bar of 3.5% and 19% for predicting no change", "least_change_taken_as_resolved": "7%"}, "dielectric constant κ": {"bar": "missed, with an error in a change of 37% (45% among films), against a bar of 15% and 90% for predicting no change", "least_change_taken_as_resolved": "57%"}, "mean bond length": {"bar": "missed, with an error in a change of 2.7% among films, against a bar of 2% and 22% for predicting no change", "least_change_taken_as_resolved": "4%"}, "mean coordination number": {"bar": "missed, with an error in a change of 13% (15% among films), against a bar of 10% and 69% for predicting no change", "least_change_taken_as_resolved": "17%"}}}, "density_g_per_cm3": {"mean": 5.121, "standard_error": 0.056, "cells": 6}, "youngs_modulus_gpa": {"mean": 102.996, "standard_error": 7.994, "cells": 6}, "refractive_index": {"mean": 1.866, "standard_error": 0.011, "cells": 4}, "static_dielectric_constant": {"mean": 10.53, "standard_error": 0.4, "cells": 4}, "tauc_gap_ev": {"mean": 3.074, "standard_error": 0.071, "cells": 4}, "mean_coordination": {"mean": 5.092, "standard_error": 0.031, "cells": 6}, "mean_bond_length_angstrom": {"mean": 1.945, "standard_error": 0.002, "cells": 6}, "formation_energy_ev_per_atom": {"mean": -2.075, "standard_error": 0.012, "cells": 6}, "reuss_lower_bound_on_youngs_modulus_gpa": 90.584, "neighbours": {"Ga": {"O": {"number": 4.762, "median_distance_angstrom": 1.911}}, "O": {"Ga": {"number": 0.512, "median_distance_angstrom": 1.911}, "Si": {"number": 0.57, "median_distance_angstrom": 1.63}, "Sn": {"number": 1.601, "median_distance_angstrom": 2.068}}, "Si": {"O": {"number": 4.055, "median_distance_angstrom": 1.63}}, "Sn": {"O": {"number": 5.743, "median_distance_angstrom": 2.068}}}, "spectrum": {"note": "Near and below the gap it includes the defect states that so fast a quench leaves.", "photon_energy_ev": [2.1, 2.6, 3.1, 3.6, 4.1, 4.6, 5.1, 5.6, 6.1], "epsilon_2": [0.0, 0.001, 0.019, 0.097, 0.327, 0.62, 0.911, 1.125, 1.336]}, "notes_on_the_results": {"remarks": ["HSE06's highest filled and lowest empty levels at Γ, which may be a defect's, lie 2.73, 3.00, 3.12, 2.65 eV apart in the cells. It puts the six levels on each side of the gap 1.16 eV further apart, on average, than r²SCAN does.", "Tauc's line is fitted to the cells' mean r²SCAN spectrum of independent electrons, raised by that much, where α is 30,000 to 200,000 cm⁻¹. α first reaches 10,000 cm⁻¹ at 3.65 eV and 100,000 cm⁻¹ at 4.95 eV.", "The cells' own indices are 1.879, 1.856, 1.888, 1.841, and those cells' mean density is 5.128 g/cm³."]}, "run_times": ["melt and quench on the learned potential PET-MAD-S 1.6 (with VASP's single points, to correct its pressure), 6 runs (96 to 101 atoms): 2,518 to 5,595 s each on 16 vCPUs (AMD EPYC, Intel Xeon).", "r²SCAN+rVV10 relaxation in VASP, 6 runs (96 to 101 atoms): 667 to 1,538 s each on 16 vCPUs (AMD EPYC, Intel Xeon).", "r²SCAN response to a field in VASP, 4 runs (96 to 101 atoms): 1,358 to 3,740 s each on 16 vCPUs (AMD EPYC, Intel Xeon).", "r²SCAN+rVV10 force constants in VASP, 4 runs (96 to 101 atoms): 1,333 to 2,523 s each on 16 vCPUs (AMD EPYC, Intel Xeon).", "r²SCAN+rVV10 elastic constants in VASP, 6 runs (96 to 101 atoms): 2,257 to 3,285 s each on 16 vCPUs (AMD EPYC, Intel Xeon).", "HSE06 levels in VASP, 4 runs (96 to 101 atoms): 219 to 310 s each on 16 vCPUs (AMD EPYC, Intel Xeon).", "r²SCAN optical spectrum in VASP, 4 runs (96 to 101 atoms): 1,002 to 2,256 s each on 16 vCPUs (AMD EPYC, Intel Xeon).", "r²SCAN response to a field in VASP (again, by damped steps, as the Born charges had missed their sum rule) (101 atoms): 6,851 s on 16 vCPUs (AMD EPYC)."]}